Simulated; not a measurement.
{"formula": "ScZrFeCu", "space_group": "F-43m", "property": "magnetic moments under pressure", "method": {"name": "r²SCAN, from cells of slightly less and more volume with the shape and atoms relaxed, at 0 K", "program": "dft", "known_error": "In our tests of r²SCAN on three strongly magnetic metals, the net moment's fall with pressure was within 12% of the measured one in two of them, but three times too small in YFe₂, and in 29 crystals whose d ln m/d ln V was 1 or more, another meta-GGA found no magnetic order in half, and typically differed by a factor of two in the rest."}, "notes": ["The remaining notes are on the crystal's structure and ground state.", "r²SCAN puts the magnetic metals Cr, Fe and Co too low in energy beside many of their compounds, so one that has been made can seem unstable, most of all where that element is among its competing phases.", "r²SCAN can give a metal moments that are too large, or that the real one lacks, and can choose the wrong order."], "structure": {"cell": {"a": 6.428}, "sites": [["Sc", "4a", 0, 0, 0], ["Zr", "4b", 0.5, 0.5, 0.5], ["Fe", "4c", 0.25, 0.25, 0.25], ["Cu", "4d", 0.75, 0.75, 0.75]], "relaxed_in": "r²SCAN", "starting_structure": "a calculated one from the Alexandria database"}, "values": {"log_moment_slope_with_log_volume": 2.66, "hydrostatic_bulk_modulus_GPa": 102}, "ground_state": {"method": "r²SCAN", "program": "dft", "energy_above_hull_meV_per_atom": 143, "magnetic_order": "ferromagnetic"}, "notes_on_the_results": {"notes": ["With 2% less and more volume (steps of 0.02 in ln V), and the shape and atoms relaxed, in the same magnetic order, the pressure changes by +2.13 and −1.95 GPa, which is a bulk modulus of 102 GPa.", "The integral of the spin density's size, which is 0.77 μB per atom, changes by −5.37% when squeezed and by +5.27% when stretched, so d ln m/d ln V is 2.66. The net moment changes by −0.032 and +0.032 μB per formula unit."]}, "run_times": {"this_property": ["r²SCAN relaxation in a fixed cell, 3 runs (4 atoms, 15×15×15 k-mesh, spin-polarised, 1 step): 10 to 18 s each on 16 vCPUs (Intel Xeon), summing to 42 s."]}}